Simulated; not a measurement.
{"formula": "Sc4N", "space_group": "C2/c", "property": "relaxed structure and formation energy", "method": {"name": "r²SCAN", "program": "dft", "known_error": "On compounds other than oxides and halides in our tests, it missed measured formation enthalpies by 0.06 eV per atom and volumes by 1.6% on average. Its competing phases and elements may have used one too. Put on one zero, their energies agreed within 0.13 meV per atom in nine of ten, but about one magnetic run in fifty ended in another state."}, "notes": ["A learned potential took the relaxation's first steps, and DFT finished it. No distortion of lower symmetry was looked for, except any that an order of spins or orbitals brings, so the crystal may be unstable against one.", "The hull is built from a list of measured and predicted phases of these elements, in the same method. Most of those were relaxed by a learned potential and then loosely by DFT, which in a few left the potential's cell as it was.", "In our tests the cohesive energies of 22 transition metals missed by 0.4 eV per atom on average, and a compound carries its elements' errors in proportion.", "The states at the Fermi level are averaged over about 0.1 eV.", "A label such as Sc1 counts that element's sites, in the structure's order.", "The formation energy is relative to hcp Sc (ferromagnetic in r²SCAN, unlike the real metal; the moments lower it by about 40 meV per atom) and N₂ molecules.", "Our list of phases has no other structure of this formula, so none was compared."], "caution": "Some of these results are doubtful; see the notes after them.", "structure": {"cell": {"a": 6.4, "b": 12.901, "c": 5.718, "beta": 122.88}, "sites": [["Sc", "8f", 0.2287, 0.0585, 0.2159], ["Sc", "8f", 0.241, 0.1824, 0.7432], ["N", "4e", 0, 0.936, 0.25]], "relaxed_in": "r²SCAN", "before_relaxation": {"source": "a calculated one from the Alexandria database", "space_group": "C2/c", "cell": {"a": 6.429, "b": 12.953, "c": 5.685, "beta": 123.14}, "sites": [["Sc", "8f", 0.2296, 0.059, 0.2185], ["Sc", "8f", 0.2416, 0.1829, 0.744], ["N", "4e", 0, 0.9355, 0.25]]}}, "values": {"formation_energy_eV_per_atom": -0.781, "energy_above_hull_meV_per_atom": 99, "cohesive_energy_eV_per_atom": 4.96, "band_gap_eV": 0.0, "states_at_fermi_level_per_eV_per_atom": 0.84, "unenhanced_sommerfeld_coefficient_mJ_per_K2_per_mol_of_atoms": 1.98, "density_g_per_cm3": 3.25, "volume_Å3_per_atom": 19.83, "magnetic_order": "antiferromagnetic", "kind_of_order_is_decided_in_this_method": true, "net_moment_μB_per_formula_unit": 0.0, "dimensions_of_bonding": 3, "is_polar": false, "nearest_neighbours_Å": {"Sc–N": 2.19}, "neighbours": {"Sc1": "2 N at 2.23 and 2.24 Å (95° apart) and 12 Sc at 3.02 to 3.56 Å", "Sc2": "1 N at 2.19 Å and 12 Sc at 3.11 to 3.50 Å", "N": "6 Sc (2 at 2.19, 2 at 2.23 and 2 at 2.24 Å) [NSc₆ octahedron, angles 85 to 93°]"}, "lowest_mixture_of_other_formulas": [{"formula": "Sc", "share_of_atoms": 0.56}, {"formula": "Sc6N5", "space_group": "C2/m", "share_of_atoms": 0.44, "formation_energy_eV_per_atom": -2.002, "structure_is_from": "Alexandria"}], "energy_above_that_mixture_meV_per_atom": 99}, "notes_on_the_results": {"notes": ["DFT often gives a metal weak moments that the real one lacks, so this one's may not be real.", "In its magnetic order, a distortion strains the crystal by up to 0.6% and shifts atoms by up to 0.01 Å, which is averaged out in the structure that is given."]}, "run_times": {"relaxation_and_ground_state": ["The learned potential PET-MAD, first guess at the structure, which DFT may not use (10 atoms): 14 s on 4 vCPUs (Intel Xeon).", "r²SCAN single point, 14 runs: from 17 s (10 atoms, 162 k-points, light settings) to 3.4 min (20 atoms, 96 k-points, spin-polarised, light settings) on 4 vCPUs, summing to 18 min.", "r²SCAN single point (20 atoms, 252 k-points, spin-polarised): 1.8 min on 16 vCPUs (AMD EPYC).", "r²SCAN relaxation (10 atoms, 180 k-points, spin-polarised, 5 steps): 69 s on 4 vCPUs (Intel Xeon Platinum 8488C).", "r²SCAN relaxation (20 atoms, 252 k-points, spin-polarised, 5 steps): 2.2 min on 16 vCPUs (AMD EPYC).", "r²SCAN single point, 3 runs (spin-polarised, light settings): from 2.4 min (20 atoms, 96 k-points) to 6.1 min (10 atoms, 162 k-points) on 4 vCPUs (Intel Xeon), summing to 12 min.", "r²SCAN single point with band energies (20 atoms, 252 k-points, bands at 314 k-points, spin-polarised): 1.9 min on 16 vCPUs (AMD EPYC 9R45).", "Together these used 3.7 vCPU-hours."]}}